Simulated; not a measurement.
{"formula": "TiVW2", "space_group": "F-43m", "property": "orbital make-up of the electronic states", "method": {"name": "r²SCAN, with Löwdin's projections of the states", "program": "our DFT code", "known_error": "In our tests on 61 crystals, our DFT code and VASP agreed within 0.05 eV on a centre and 1 point on a share nine times in ten, but another choice of orbitals often changes a share by 10 to 60% of itself, and typically moves a centre by 0.1 eV, or by 0.3 for an early metal's d and 0.7 for a metal's p."}, "notes": ["Our DFT code projects the states on free atoms' orbitals, made orthogonal by Löwdin's method, and our own script averages over energy, so counts and shares are approximate.", "A shell's centre is the mean energy of the middle 80% of its filled states, over all its element's atoms, and its marks are the means around their 10% and 90% points. Its count includes its share of the bonds, so a formally empty shell has one too.", "Energies are from the Fermi level, and states are counted down to −17 eV. A shell may have gaps between its marks, so its centre is a mean and needn't be a level. Weight in a distant band can pull a mark far out, and the centre too.", "Densities of states are of both spins, and are converged to about 5%, except beside narrow peaks and in dips. Those at the Fermi level are averaged over about 0.1 eV, so beside a steep edge they take in its tail.", "The rest of the states lies in shells that aren't named, such as most elements' outer s, or in no orbital, as between the atoms. Most metals' empty p shells aren't projected on, so their neighbours' counts and shares take in part of that weight.", "These states are calculated without spin–orbit coupling, which would split W 5d.", "The remaining notes are on the crystal's structure and ground state.", "r²SCAN can give a metal moments that are too large, or that the real one lacks, and can choose the wrong order."], "caution": "The crystal's structure or ground state is in some doubt; see the notes after the results.", "values": {"filled_shells": {"Ti 3d": {"electrons_per_atom": 2.9, "centre_eV": -1.67, "lower_mark_eV": -3.8, "upper_mark_eV": -0.3}, "V 3d": {"electrons_per_atom": 3.9, "centre_eV": -1.59, "lower_mark_eV": -3.6, "upper_mark_eV": -0.4}, "W 5d": {"electrons_per_atom": 5.1, "centre_eV": -2.29, "lower_mark_eV": -3.9, "upper_mark_eV": -0.7}}, "states_at_the_fermi_level_per_eV_per_atom": 0.75, "mean_states_per_eV_per_atom_in_ranges_from_the_fermi_level": {"−1.5 to 0 eV": 1.19, "−0.3 to 0 eV": 0.82, "0 to 0.3 eV": 0.85, "0 to 1.5 eV": 0.62}, "shares_at_the_fermi_level_percent": {"V 3d": 28, "W 5d": 28, "Ti 3d": 26, "the rest": 18}, "states_at_the_fermi_level_per_eV_per_atom_of_its_element": {"Ti 3d": 0.78, "V 3d": 0.86, "W 5d": 0.42}}, "structure": {"cell": {"a": 6.279}, "sites": [["Ti", "4a", 0, 0, 0], ["V", "4c", 0.25, 0.25, 0.25], ["W", "4b", 0.5, 0.5, 0.5], ["W", "4d", 0.75, 0.75, 0.75]], "relaxed_in": "r²SCAN", "starting_structure": "a calculated one from the Open Quantum Materials Database"}, "ground_state": {"method": "r²SCAN", "program": "our DFT code", "energy_above_hull_meV_per_atom": 28, "magnetic_order": "antiferromagnetic"}, "notes_on_the_results": {"notes": ["Within 1.5 eV of the Fermi level the density of states, per eV and atom and averaged over about 0.1 eV, is highest (1.61) at −0.70 eV. It stays above half of that from −2.33 to −0.18 eV, which reaches beyond those 1.5 eV. Within 1.5 eV of the Fermi level it is lowest (0.43) at +0.75 eV.", "The remaining notes are on the crystal's structure and ground state.", "In its magnetic order, a distortion strains the crystal by up to 0.4%, which is averaged out in the structure that is given."]}, "run_times": {"this_property": ["Our DFT code, r²SCAN single point with density of states (8 atoms, 9×9×9 k-mesh, 17×17×17 k-mesh for the density of states, spin-polarised): 64 s on 16 vCPUs (AMD EPYC)."]}}